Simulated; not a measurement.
{"formula": "LaOF", "space_group": "P4/nmm", "property": "electric field gradients and quadrupole couplings", "method": {"name": "r²SCAN", "program": "dft", "known_error": "In our tests on 74 crystals, 83 quadrupole couplings of various elements lay typically 10% from the measured ones, and within 25% four times in five, though small ones can be far off."}, "notes": ["The gradients are for atoms at rest. Vzz is the tensor's principal value of largest size. A coupling is the size of eQVzz/h, for the isotope's tabulated quadrupole moment Q (Stone, IAEA, INDC(NDS)-0833, 2021).", "The remaining notes are on the crystal's structure and ground state.", "The gap in r²SCAN is typically 20 to 30% too narrow, by our tests."], "structure": {"origin_choice": 2, "cell": {"a": 4.076, "c": 5.825}, "sites": [["La", "2c", 0.25, 0.25, 0.2156], ["O", "2a", 0.75, 0.25, 0], ["F", "2b", 0.75, 0.25, 0.5]], "relaxed_in": "r²SCAN", "starting_structure": "a calculated one from the Materials Project"}, "values": {"sites": {"La": {"Vzz_1e21_V_per_m2": 3.51, "asymmetry": 0.0, "Vzz_axis": "along c", "isotope": "139La", "quadrupole_coupling_size_MHz": 17.5, "highest_NQR_line_MHz": 3.74}, "O": {"Vzz_1e21_V_per_m2": 0.148, "asymmetry": 0.0, "isotope": "17O", "quadrupole_coupling_size_MHz": 0.091, "highest_NQR_line_MHz": 0.027}, "F": {"Vzz_1e21_V_per_m2": -0.033, "asymmetry": 0.0}}}, "ground_state": {"method": "r²SCAN", "program": "dft", "energy_above_hull_meV_per_atom": 0, "magnetic_order": "none"}, "run_times": {"this_property": ["r²SCAN single point with electric field gradients (6 atoms, 392 k-points): 3 s on 4 vCPUs (AMD EPYC)."]}}